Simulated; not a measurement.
{"formula": "AgRhF5", "space_group": "C2/c", "property": "electric field gradients and quadrupole couplings", "method": {"name": "r²SCAN", "program": "dft", "known_error": "In our tests on 74 crystals, none a known magnet or with a U, 83 quadrupole couplings lay typically 10% from the measured ones, but small ones can be far off, and in four salts with nearly degenerate d orbitals Fe's Mössbauer splittings were mostly 1.6 to 3 times too large."}, "notes": ["The gradients are for atoms at rest. Vzz is the tensor's principal value of largest size. A site's number counts its element's sites in the structure's order.", "The gradients are those of the magnetic state, whose order, uneven filling of the orbitals or slight distortion can give a site a gradient or an asymmetry that the structure's symmetry forbids. Where it makes a site's atoms differ, the largest is given.", "The remaining notes are on the crystal's structure and ground state.", "r²SCAN can choose the wrong magnetic order, or give one to a crystal that really has none."], "caution": "The crystal's structure or ground state is in some doubt; see the notes after the results.", "values": {"sites": {"Ag": {"Vzz_1e21_V_per_m2": 1.32, "asymmetry": 0.7, "Vzz_axis": "at 48° to its shortest bond (to F)"}, "Rh": {"Vzz_1e21_V_per_m2": -8.92, "asymmetry": 0.59}, "F1": {"Vzz_1e21_V_per_m2": 18.6, "asymmetry": 0.72}, "F2": {"Vzz_1e21_V_per_m2": 16.9, "asymmetry": 0.19}, "F3": {"Vzz_1e21_V_per_m2": 18.5, "asymmetry": 0.48}}}, "structure": {"cell": {"a": 8.674, "b": 6.708, "c": 7.483, "beta": 112.02}, "sites": [["Ag", "4e", 0, 0.4733, 0.25], ["Rh", "4a", 0, 0, 0], ["F", "4e", 0, 0.0986, 0.25], ["F", "8f", 0.0654, 0.2689, 0.979], ["F", "8f", 0.2249, 0.0834, 0.6255]], "relaxed_in": "r²SCAN", "starting_structure": "a calculated one from the Alexandria database"}, "ground_state": {"method": "r²SCAN", "program": "dft", "energy_above_hull_meV_per_atom": 15, "magnetic_order": "ferromagnetic", "kind_of_order_is_decided_in_this_method": false}, "notes_on_the_results": {"notes": ["By Löwdin's projections, Ag's d orbitals hold 9.77 electrons, and dxy + dx²−y² − (dxz + dyz)/2 − dz² is 0.00, with z along the axis of Vzz. These counts move charge from anions to cations, so they compare only between sites with like neighbours, and to about 0.03 electron. A positive imbalance makes Vzz more positive, but uneven p orbitals, which aren't counted, often outweigh it.", "The remaining notes are on the crystal's structure and ground state.", "Another structure of this formula, one built by analogy with a form of AgCoF₅, in space group C2/c too but with its atoms arranged differently, lies 8 meV per atom below the crystal.", "The magnetic order is undecided, since the lowest states are too close to rank with confidence.", "The gap depends on the order: in r²SCAN and on the same k-points, another state, with opposed spins and no net moment, has a gap that is 0.17 eV wider.", "Without a U, the gap in r²SCAN of a compound with moments on an open d shell can be several times too narrow.", "The ground state leaves out spin–orbit coupling, which is strong on Rh, and can change or remove the moments, and with them the order and any gap."]}, "run_times": {"this_property": ["r²SCAN single point with electric field gradients (14 atoms, 192 k-points, spin-polarised): 22 s on 16 vCPUs (AMD EPYC).", "r²SCAN single point (14 atoms, 192 k-points, spin-polarised): 25 s on 16 vCPUs (AMD EPYC).", "Together these used 13 vCPU-minutes."]}}